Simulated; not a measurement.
{"formula": "Ta5Nb6W", "space_group": "Immm", "property": "Bader charges", "method": {"name": "r²SCAN, with Bader's analysis of the density", "program": "our DFT code", "known_error": "In our tests on over 100 crystals, our DFT code's and VASP's mean charges of an element differed by 0.01 e in the median, and by about 0.3 e at most, in perchlorates, where our DFT code's match a calculation with all the electrons."}, "notes": ["Sites are numbered by element in the order of the structure's list, and are given only where an element's atoms differ by 0.05 e or more.", "A Bader charge is not an oxidation state: in a salt it's usually smaller, and in an alloy it also counts how the atoms share the space.", "Our own script averages the atoms' charges, and gives any maximum of the density on a bond between two like atoms of a non-metal or metalloid to those atoms.", "Electrons between the atoms, as in an electride, count as an atom's unless the density has a maximum there.", "The values leave out spin–orbit coupling."], "structure": {"cell": {"a": 4.654, "b": 6.579, "c": 13.973}, "sites": [["Ta", "2a", 0, 0, 0], ["Ta", "4i", 0, 0, 0.3309], ["Ta", "4j", 0.5, 0, 0.166], ["Nb", "4h", 0, 0.2439, 0.5], ["Nb", "8l", 0, 0.253, 0.1638], ["W", "2d", 0.5, 0, 0.5]], "relaxed_in": "r²SCAN", "starting_structure": "a calculated one from the Alexandria database"}, "values": {"mean_charges_e": {"Ta": -0.06, "Nb": 0.21, "W": -0.94}, "charges_of_unlike_sites_e": {"Nb1": 0.27, "Nb2": 0.18}, "mean_basin_volumes_Å3": {"Ta": 18.6, "Nb": 16.7, "W": 20.9}}, "ground_state": {"method": "r²SCAN", "program": "our DFT code", "energy_above_hull_meV_per_atom": 24, "magnetic_order": "none"}, "run_times": {"this_property": ["Our DFT code, r²SCAN single point with Bader charges (12 atoms, 432 k-points): 29 s on 16 vCPUs (Intel Xeon)."]}}